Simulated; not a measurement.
{"formula": "Ti5Ge2Sb2", "space_group": "Cmce", "property": "electric field gradients and quadrupole couplings", "method": {"name": "r²SCAN", "program": "dft", "known_error": "In our tests on 74 crystals, 83 quadrupole couplings of various elements lay typically 10% from the measured ones, and within 25% four times in five, though small ones can be far off."}, "notes": ["The gradients are for atoms at rest. Vzz is the tensor's principal value of largest size. A coupling is the size of eQVzz/h, for the isotope's tabulated quadrupole moment Q (Stone, IAEA, INDC(NDS)-0833, 2021). A site's number counts its element's sites in the structure's order.", "Spin–orbit coupling is left out, which can move the gradients at and beside Sb. In our tests it moved some heavy elements' by next to nothing, and Bi's in Bi₂Se₃ by over half."], "caution": "Some of these results are doubtful; see the notes after them.", "values": {"sites": {"Ti1": {"Vzz_1e21_V_per_m2": 1.96, "asymmetry": 0.79, "isotope": "49Ti", "quadrupole_coupling_size_MHz": 11.7, "highest_NQR_line_MHz": 2.34}, "Ti2": {"Vzz_1e21_V_per_m2": -1.1, "asymmetry": 0.9, "isotope": "49Ti", "quadrupole_coupling_size_MHz": 6.58, "highest_NQR_line_MHz": 1.29}, "Ge": {"Vzz_1e21_V_per_m2": 6.18, "asymmetry": 0.11, "isotope": "73Ge", "quadrupole_coupling_size_MHz": 29.3, "highest_NQR_line_MHz": 4.88}, "Sb": {"Vzz_1e21_V_per_m2": 8.66, "asymmetry": 0.69, "Vzz_axis": "at 87° to its shortest bond (to Ti)", "isotope": "121Sb", "quadrupole_coupling_size_MHz": 114, "highest_NQR_line_MHz": 31.7}}}, "structure": {"cell": {"a": 13.487, "b": 6.966, "c": 6.902}, "sites": [["Ti", "4a", 0, 0, 0], ["Ti", "16g", 0.1247, 0.1601, 0.3349], ["Ge", "8f", 0, 0.1348, 0.6329], ["Sb", "8d", 0.2069, 0, 0]], "relaxed_in": "r²SCAN", "starting_structure": "a calculated one from the Alexandria database"}, "ground_state": {"method": "r²SCAN", "program": "dft", "energy_above_hull_meV_per_atom": 0, "magnetic_order": "none"}, "notes_on_the_results": {"notes": ["By Löwdin's projections, Sb's p orbital along the axis of Vzz holds 1.24 electrons, and the two across it 1.29 each on average. These counts move charge from anions to cations, so they compare only between sites with like neighbours, and to about 0.03 electron. In our tests an imbalance of under 0.2 electron followed the gradient poorly.", "At Ti1, Ti2 and Ge, a coarser mesh of k-points may change the gradient by up to a quarter, or by 0.04 × 10²¹ V/m² where it is small.", "Where the asymmetry is near 1, Vzz's sign and axis say little."]}, "run_times": {"this_property": ["r²SCAN single point with electric field gradients, 2 runs (18 atoms): 23 s (300 k-points) and 44 s (640 k-points) on 16 vCPUs (Intel Xeon).", "r²SCAN single point (18 atoms, 300 k-points): 28 s on 16 vCPUs (Intel Xeon).", "Together these used 25 vCPU-minutes."]}}